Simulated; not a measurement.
{"formula": "NdCuIn", "space_group": "P-62m", "property": "surface energy and work function", "of": {"face": "(1 1 -2 1)", "terminations": ["half a plane of CuIn, with Nd at 0.49 Å beneath it as cut", "half a plane of CuIn, with 2 Cu at 1.38 Å beneath it as cut"]}, "method": {"name": "r²SCAN on a slab", "program": "our DFT code", "known_error": "In our r²SCAN tests, work functions were 0.2 eV too low on average and up to 0.7 (37 faces of 16 crystals), and five elements' mean surface energies within 21% of measurement; compounds' are untested."}, "notes": ["The surface stress is rough: in our test on one face of a metal, it went from 0.8 to 1.9 N/m with the mesh and the thickness.", "The cut leaves half of one plane on each side, and a face that ends in a whole plane can have very different values.", "The cut breaks 13.8 Nd–In (3.28 to 3.41 Å), 10.3 Nd–Cu (3.06 to 3.11 Å), 8.3 Cu–In (2.77 to 2.89 Å), 5.5 Nd–Nd (3.92 Å) and 1.4 In–In (3.20 Å) bonds per nm², for the two new faces together.", "The slab's two sides differ, so its energy and stress are their means, and any pair of numbers is in the order of the terminations.", "The slab is bare and stoichiometric. A learned potential (PET-OMat) chose its cut and starting positions, from which r²SCAN relaxed it, with its middle held. A reconstruction may have been missed, and no other thickness was tried.", "The remaining notes are on the crystal's structure and ground state.", "Nd is calculated as trivalent, with its 4f electrons held in the core, so their moment and levels are left out. Its PAW file is pslibrary's, regenerated with an added f projector that was set by agreement with VASP."], "values": {"mean_surface_energy_J_per_m2": 1.14, "work_function_eV": [3.62, 3.57], "mean_tensile_surface_stress_averaged_over_directions_N_per_m": 0.9, "outer_atoms_move_out_from_slab_middle_A": [{"In": -0.14, "Cu": -0.16}, {"In": -0.05, "Cu": -0.27}]}, "structure": {"cell": {"a": 7.509, "c": 4.133}, "sites": [["Nd", "3f", 0.4147, 0, 0], ["Cu", "1a", 0, 0, 0], ["Cu", "2d", "1/3", "2/3", 0.5], ["In", "3g", 0.7543, 0, 0.5]], "relaxed_in": "r²SCAN", "starting_structure": "a calculated one from the Materials Project", "slab": {"atoms": 72, "thickness_A": 11.1, "surface_cell": {"a": 8.57, "b": 17.14, "gamma": 81.3}}}, "ground_state": {"method": "r²SCAN", "program": "our DFT code", "energy_above_hull_meV_per_atom": 0, "magnetic_order_without_4f_moments": "none"}, "notes_on_the_results": {"notes": ["Another cut of this face gives 1.07 J/m², as the mean of its two sides."]}, "run_times": {"this_property": ["The learned potential PET-OMat, first guess at the structure, which DFT may not use (9 atoms): 10 s on 4 vCPUs (AMD EPYC).", "The learned potential PET-OMat, screening and relaxations of candidate slabs, 3 runs (at most 112 atoms): from 29 s (1 face) to 5.1 min (11 faces) on 16 vCPUs, summing to 6.3 min.", "Our DFT code, r²SCAN relaxation in a fixed cell, 5 runs (cell with vacuum): from 24 s (27 atoms, 25 k-points, 4 steps) to 4.8 min (72 atoms, 15 k-points, 5 steps) on 16 vCPUs, summing to 9.2 min.", "Our DFT code, r²SCAN single point, 7 runs: from 24 s (27 atoms, 64 k-points, cell with vacuum) to 3.4 min (36 atoms, 56 k-points, cell with vacuum) on 16 vCPUs, summing to 11 min.", "Our DFT code, r²SCAN single point, 3 runs (9 atoms): from 36 s (1,024 k-points) to 3.4 min (1,176 k-points) on 4 vCPUs (Intel Xeon), summing to 5.9 min.", "Together these used 7.5 vCPU-hours.", "These runs were for 5 cuts of its faces together."]}}